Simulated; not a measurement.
{"formula": "MgAg", "space_group": "Pm-3m", "property": "relaxed structure and ground state", "method": {"name": "OFR2", "program": "VASP 6.6.1", "in_general": "The crystal is relaxed with density functional theory in VASP, a plane-wave PAW code, using OFR2, a meta-GGA functional that takes the density's Laplacian in place of the orbitals' kinetic energy, with spin. DFT starts from a learned potential's guess (PET-MAD or PET-OMat) where that lies near the starting structure, and from the starting structure too where the guess goes far. A few collinear magnetic orders are tried wherever a moment survives, and the relaxation keeps the starting symmetry unless such an order lowers it. All this is at 0 K, for perfectly ordered crystals, without zero-point energy, spin–orbit coupling, a Hubbard U or long-range dispersion forces. VASP gives the energies, forces and stresses, and our own optimiser moves the atoms and the cell, with the stress corrected for the finite cutoff. In our tests 14 of 17 magnets with up to four atoms gave a result, for 4 to 38 core-hours each, and most larger ones hadn't after three hours on 16 CPUs. Its stress missed its energy's slope by enough to move the volumes of elemental H, Mn and Fe by 4 to 5%, and its forces on Zr were noisy by up to 0.08 eV/Å. Two elements that it doesn't take here converged in it to energies that seem too low by over 0.1 eV per atom, and a compound could do the same.", "caveats": ["In our tests this functional took one or more elements, which it isn't run on, to energies that seem too low by over 0.1 eV per atom. A compound could do the same."]}, "values": {"volume_Å3_per_atom": 17.54, "density_g_per_cm3": 6.26, "formation_energy_eV_per_atom": -0.209, "band_gap_eV": 0.0, "magnetic_order": "none"}, "structure": {"cell": {"a": 3.273}, "sites": [["Mg", "1a", 0, 0, 0], ["Ag", "1b", 0.5, 0.5, 0.5]], "relaxed_in": "OFR2", "starting_structure": "a measured one from the Crystallography Open Database", "before_relaxation": {"space_group": "Pm-3m", "cell": {"a": 3.311}, "sites": [["Mg", "1a", 0, 0, 0], ["Ag", "1b", 0.5, 0.5, 0.5]]}}, "measured": ["Measured at an unlisted temperature: a = 3.311 Å (Matsuo et al., Scripta Metallurgica, 1978; COD 1509456). The relaxed volume is 3.4% smaller."], "notes_on_the_results": {"notes": ["Relaxed MgAg: space group Pm-3m, 2 atoms in the primitive cell, 17.54 Å³ per atom, 6.26 g/cm³", "Neighbours: Mg has 8 Ag at 2.83 Å and 6 Mg at 3.27 Å. Ag has 8 Mg at 2.83 Å and 6 Ag at 3.27 Å.", "Formation energy: −0.209 eV per atom, from hcp Mg (space group P6_3/mmc) and fcc Ag (space group Fm-3m).", "Magnetism: no moments. No lower state came from starting with parallel spins.", "Band gap (OFR2): none, so it is a metal. The density of states at the Fermi level, averaged over about 0.1 eV, is 0.28 per eV per atom."]}, "run_times": {"this_calculation": ["The learned potential PET-MAD, first guess at the structure, which DFT may not use (2 atoms): 14 s on 4 vCPUs (Intel Xeon).", "VASP, OFR2 single point, 3 runs (2 atoms, light settings): from 27 s (1,024 k-points) to 84 s (128 k-points, spin-polarised) on 4 vCPUs (AMD EPYC), summing to 2.6 min.", "The learned potential PET-OMat, finite-difference Hessian to precondition DFT's relaxation, 2 runs (2 atoms): 8 to 13 s each on 4 vCPUs.", "VASP, OFR2 relaxation (2 atoms, 1,372 k-points, 3 steps): 2.1 min on 4 vCPUs (AMD EPYC).", "VASP, OFR2 relaxation (2 atoms, 3,456 k-points, 3 steps): 2.0 min on 16 vCPUs (AMD EPYC).", "VASP, OFR2 single point with band energies (2 atoms, 1,372 k-points, bands at 140 k-points): 96 s on 4 vCPUs (AMD EPYC).", "Together these used 59 vCPU-minutes."]}}